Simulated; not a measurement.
{"formula": "GdScO3", "space_group": "Pnma", "property": "a calculation that gave no result", "of": {"calculation": "a core-hole calculation", "settings": {"element": "Gd", "functional": "hse06"}}, "method": {"name": "a core-hole calculation in HSE06, for the crystal as relaxed in r²SCAN", "program": "dft"}, "notes": ["The remaining notes are on the crystal's structure and ground state.", "The gap in r²SCAN is typically 20 to 30% too narrow, by our tests.", "r²SCAN can choose the wrong magnetic order, or give one to a crystal that really has none."], "caution": "The crystal's structure or ground state is in some doubt; see the notes after the results.", "structure": {"cell": {"a": 5.75, "b": 7.944, "c": 5.479}, "sites": [["Gd", "4c", 0.0609, 0.25, 0.4819], ["Sc", "4a", 0, 0, 0], ["O", "4c", 0.4498, 0.25, 0.6221], ["O", "8d", 0.1953, 0.5638, 0.6929]], "relaxed_in": "r²SCAN", "starting_structure": "a measured one from the Crystallography Open Database"}, "ground_state": {"method": "r²SCAN", "program": "dft", "energy_above_hull_meV_per_atom": 0, "magnetic_order": "antiferromagnetic"}, "notes_on_the_results": {"notes": ["It was stopped before it finished.", "The remaining notes are on the crystal's structure and ground state.", "Learned potentials relaxed some other structures of this formula and put them higher, and DFT didn't calculate them, so one may still be lower."]}, "run_times": {"this_calculation": ["HSE06 single point (20 atoms, 32 k-points, spin-polarised): 71 s on 16 vCPUs (AMD EPYC).", "PBEsol DFPT permittivity and Born charges with their ground state (20 atoms, 36 k-points, 144-point k-mesh for the field's response in a reduced basis, spin-polarised): 2.4 min on 16 vCPUs (AMD EPYC).", "pydefect, image-charge correction: 2 s on 4 vCPUs (AMD EPYC).", "HSE06 ΔSCF core-level binding energy from a ground state and a core-hole run, unfinished (80 atoms, 8 k-points, spin-polarised): 6.0 h on 32 vCPUs (AMD EPYC).", "Together these used 193 vCPU-hours."]}}